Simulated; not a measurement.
{"formula": "HfTi5In6", "space_group": "Immm", "property": "relaxed structure and formation energy", "method": {"name": "r²SCAN", "program": "dft", "known_error": "On alloys and other crystals with few anions or none in our tests, it missed measured formation enthalpies by 0.05 eV per atom and volumes by 1.5% on average. Its competing phases and elements may have used any of our builds. Put on one zero, their energies agreed within 0.13 meV per atom in nine of ten, but about one magnetic run in fifty ended in another state."}, "notes": ["A learned potential took the relaxation's first steps, and DFT finished it. No distortion of lower symmetry was looked for, except any that an order of spins or orbitals brings, so the crystal may be unstable against one.", "The values with spin–orbit coupling rest on a further run, with no atom moved and the spins started along c. All the others leave it out.", "The hull is built from a list of measured and predicted phases of these elements, in the same method. Most of those were relaxed by a learned potential and then loosely by DFT, which in a few left the potential's cell as it was.", "In our tests the cohesive energies of 22 transition metals missed by 0.4 eV per atom on average, and a compound carries its elements' errors in proportion.", "The states at the Fermi level are averaged over about 0.1 eV.", "A label such as Ti1 counts that element's sites, in the structure's order.", "The formation energy is relative to hcp Hf, ω-Ti (lower in r²SCAN than its usual form) and tetragonal In.", "Our list of phases has no other structure of this formula, so none was compared.", "r²SCAN can give a metal moments that are too large, or that the real one lacks, and can choose the wrong order."], "caution": "Some of these results are doubtful; see the notes after them.", "values": {"formation_energy_eV_per_atom": -0.261, "energy_above_hull_meV_per_atom": 1, "cohesive_energy_eV_per_atom": 3.94, "band_gap_eV": 0.0, "states_at_fermi_level_per_eV_per_atom": 0.43, "unenhanced_sommerfeld_coefficient_mJ_per_K2_per_mol_of_atoms": 1.01, "density_g_per_cm3": 7.8, "volume_Å3_per_atom": 19.63, "magnetic_order": "antiferromagnetic", "kind_of_order_is_decided_in_this_method": true, "net_moment_μB_per_formula_unit": 0.0, "formation_energy_with_spin_orbit_eV_per_atom": -0.266, "band_gap_with_spin_orbit_eV": 0.0, "states_at_fermi_level_with_spin_orbit_per_eV_per_atom": 0.43, "dimensions_of_bonding": 3, "is_polar": false, "nearest_neighbours_Å": {"Ti–Ti": 2.97, "In–In": 2.98, "Hf–Ti": 3.02}, "neighbours": {"Hf": "4 Ti at 3.02 Å and 8 In (4 at 3.06 and 4 at 3.07 Å) [cuboctahedron]", "Ti1": "4 Ti at 3.00 Å and 8 In (4 at 3.02 and 4 at 3.05 Å) [cuboctahedron]", "Ti2": "4 Ti (2 at 2.97 and 2 at 3.00 Å) and 8 In (6 at 3.03 and 2 at 3.04 Å) [cuboctahedron]", "Ti3": "2 Ti at 2.97 Å, 8 In (2 at 3.01, 4 at 3.05 and 2 at 3.09 Å) and 2 Hf at 3.02 Å [cuboctahedron]", "In1": "4 In at 3.01 Å, 6 Ti (2 at 3.02, 2 at 3.03 and 2 at 3.09 Å) and 2 Hf at 3.06 Å [cuboctahedron]", "In2": "4 In (2 at 2.98 and 2 at 3.01 Å), 7 Ti at 3.01 to 3.05 Å and 1 Hf at 3.07 Å [cuboctahedron]"}, "lowest_mixture_of_other_formulas": [{"formula": "TiIn", "space_group": "P4/mmm", "share_of_atoms": 0.833, "formation_energy_eV_per_atom": -0.263, "structure_is_from": "the Materials Project"}, {"formula": "HfIn", "space_group": "P4/mmm", "share_of_atoms": 0.167, "formation_energy_eV_per_atom": -0.257, "structure_is_by_analogy": true}], "energy_above_that_mixture_meV_per_atom": 1}, "structure": {"cell": {"a": 4.227, "b": 8.746, "c": 12.747}, "sites": [["Hf", "2a", 0, 0, 0], ["Ti", "2d", 0.5, 0, 0.5], ["Ti", "4i", 0, 0, 0.3326], ["Ti", "4j", 0.5, 0, 0.1692], ["In", "4h", 0, 0.2467, 0.5], ["In", "8l", 0, 0.2516, 0.1678]], "relaxed_in": "r²SCAN", "before_relaxation": {"source": "a calculated one from the Alexandria database", "space_group": "Immm", "cell": {"a": 4.265, "b": 8.605, "c": 12.816}, "sites": [["Hf", "2a", 0, 0, 0], ["Ti", "2d", 0.5, 0, 0.5], ["Ti", "4i", 0, 0, 0.3317], ["Ti", "4j", 0.5, 0, 0.1683], ["In", "4h", 0, 0.2441, 0.5], ["In", "8l", 0, 0.2529, 0.1679]]}}, "notes_on_the_results": {"notes": ["In its magnetic order, a distortion strains the crystal by up to 0.6% and shifts atoms by up to 0.01 Å, which is averaged out in the structure that is given."]}, "run_times": {"relaxation_and_ground_state": ["The learned potential PET-MAD, first guess at the structure, which DFT may not use (12 atoms): 12 s on 4 vCPUs (AMD EPYC).", "r²SCAN single point (12 atoms, 48 k-points, spin-polarised): 6.7 min on 4 vCPUs (AMD EPYC).", "r²SCAN relaxation, 5 runs (spin-polarised): from 29 s (12 atoms, 189 k-points, 5 steps) to 1.9 min (24 atoms, 84 k-points, 4 steps) on 16 vCPUs (AMD EPYC), summing to 5.3 min.", "r²SCAN single point (12 atoms, 189 k-points, light settings): 15 s on 4 vCPUs (AMD EPYC).", "r²SCAN single point, 32 runs (spin-polarised): from 13 s (12 atoms, 189 k-points, light settings) to 2.4 min (24 atoms, 192 k-points) on 16 vCPUs (AMD EPYC), summing to 23 min.", "r²SCAN single point with band energies (24 atoms, 192 k-points, bands at 301 k-points, spin-polarised): 5.3 min on 16 vCPUs (AMD EPYC).", "r²SCAN single point with density of states (24 atoms, 48 k-points, 384-point k-mesh for the density of states, spin-polarised): 74 s on 16 vCPUs (AMD EPYC).", "r²SCAN+SOC single point with density of states (24 atoms, 48 k-points, 384-point k-mesh for the density of states): 6.1 min on 16 vCPUs (AMD EPYC).", "Together these used 11 vCPU-hours."]}}